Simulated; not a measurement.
{"material": "amorphous SiO₂/largely crystalline HfO₂ with an oxide layer of 75% Sc and 25% Nb", "family": "dipole layers between amorphous silica and largely crystalline hafnia", "design": {"dopant": "Sc", "codopant": "Nb", "share": 25}, "added_cations_1e14_per_cm2": {"Nb": 1.81, "Sc": 5.44}, "method": "Learned potentials made this structure. NEP89 quenched the two films, and PET-MAD relaxed them, and then, with every mass set to 25 u, melted the middle of the stack at 5000 K, held it at 3200 K for 4.5 ps, cooled it to 1400 K in 9 ps and then to 100 K, and relaxed it. r²SCAN at 500 eV (PAW, Γ point, dipole correction) then relaxed it for up to 12 steps, towards 0.12 eV/Å. Atoms tagged 0 stayed where the potentials put them, and those tagged 2 moved as one body. The undoped stacks' and crystalline oxides' values were calculated beforehand in the DFT code, with the same PAW files. A threshold shift is the vacuum step of a blank, which is the same stack with a layer of HfO₂, less this stack's.", "check_against_measurements": "This method missed its check: for six elements, differences between mean shifts were 0.32 V off, where 0.25 was allowed and predicting no change gives 0.44. That supports a large change's direction, and not its size. The other quantities are unchecked. No measured shift was compared for Nb. Measured with Sc alone, in other stacks: −0.05 V for a whole film of its oxide, with fixed charge taken out (Adachi et al., ECS Transactions 11(4), 157, 2007).", "limits": "There is no silicon channel, gate metal or fixed charge, and the layer was put at the interface by hand. The potentials have no explicit long-range electrostatics. PET-MAD's energies favour large dipoles more than r²SCAN's do, so it probably exaggerates differences between layers. The slab's free faces can set its gap. The melt's height is fixed by an assumed volume for each oxide, which the added thickness mostly repeats.", "note": "This is one small glass. Its step scatters from glass to glass by 0.6 to 1.2 V, depending on the layer, so only the mean of many is a prediction. A state's shares are as the DFT code divides it among the atoms, and another division would give other shares.", "zero_of_the_shifts": "The blank only adds HfO₂ to HfO₂, which should shift nothing, yet its vacuum step lies 0.26 ± 0.05 V from that of the stack with no layer, for an unknown cause. So the zero of these shifts is unsure by about that much, and those from the blank were mostly more negative than the measured ones. This layer's mean shift is negative from the blank and positive from the stack with no layer, so the calculation doesn't show which way it moves a threshold.", "threshold_shift_of_all_cells_V": {"mean": -0.209, "standard_error": 0.058, "cells": 128, "mean_from_the_stack_with_no_layer": 0.055}, "r2SCAN": {"vacuum_step_hafnia_less_silica_eV": -0.642, "slab_gap_eV": 3.84, "highest_filled_state_shares": {"O": 0.95, "Si": 0.0, "Hf": 0.05, "Sc": 0.0, "Nb": 0.0}, "lowest_empty_state_shares": {"O": 0.37, "Si": 0.01, "Hf": 0.03, "Sc": 0.17, "Nb": 0.43}, "threshold_shift_V": -0.587, "largest_force_left_eV_per_angstrom": 0.5, "dopants": {"Nb": {"effective_coordination_number": 3.77, "oxygen_bond_angstrom": 1.845, "share_of_its_oxygens_on_Si": 0.25, "share_of_its_oxygens_on_Hf": 0.25}, "Sc": {"effective_coordination_number": 4.79, "oxygen_bond_angstrom": 2.07, "share_of_its_oxygens_on_Si": 0.46, "share_of_its_oxygens_on_Hf": 0.5}}, "Si_O_Si_bridges": 41, "oxygens_on_one_Si": 15, "O_O_bonds": 0}, "structure_from_the_learned_potentials": {"cell_angstrom": [10.5, 10.5, 29.0], "elements": "O Si O O Si Si O O O O O Si O Si O Si O O Si O O O O Si Si O Si O Si O Si O O O Si Si O O Si O O O Si O Si O Si Si Si O O O Si Si O O O Si O O O O O O O Si O O O O O O O O O Hf Hf O O O O O O O O Hf O O O O O O O Hf O O O O O O Hf Hf O O O O Hf O Hf Hf O O O Hf Hf O O O O Hf O O O Hf O Hf O O O Hf Hf Hf O Hf O Hf O Hf Hf Hf Hf O O Hf O Sc O O O O O O Nb O O O Sc Sc Sc Sc O O Nb O Sc O", "tags": "1000001100100110001011011011110010101011100100010011000011100010000010102122111222221221122212122111122111111221111212211121222222222211112211111111111111111111111111", "positions_angstrom": [[8.46, 9.062, 9.63], [5.124, 1.172, 6.261], [5.323, 3.706, 8.599], [8.865, 1.651, 5.964], [7.66, 2.62, 6.483], [10.136, 1.412, 6.934], [5.4, 1.771, 12.792], [3.44, 1.129, 10.287], [8.237, 4.099, 6.23], [4.528, 6.225, 8.605], [9.198, 4.53, 17.663], [8.641, 9.618, 8.091], [7.549, 8.554, 5.239], [2.831, 2.67, 10.686], [9.548, 5.249, 12.47], [0.167, 6.698, 8.625], [8.772, 8.165, 7.389], [3.753, 8.69, 9.066], [2.897, 10.194, 9.531], [9.89, 0.076, 7.812], [0.975, 1.004, 12.42], [1.35, 2.754, 10.065], [0.75, 8.021, 7.829], [7.72, 4.827, 18.228], [0.325, 0.168, 11.214], [2.434, 0.303, 8.125], [7.605, 7.953, 10.492], [6.701, 6.51, 13.837], [8.759, 9.25, 13.01], [3.395, 4.084, 9.978], [5.025, 7.752, 8.65], [9.002, 6.321, 5.42], [6.227, 1.91, 10.334], [10.246, 2.674, 7.963], [6.269, 2.667, 11.754], [6.013, 2.256, 8.796], [9.888, 9.53, 11.87], [3.163, 4.462, 7.202], [10.326, 2.663, 9.627], [9.549, 4.028, 10.163], [7.553, 8.448, 12.057], [3.552, 1.296, 5.881], [1.809, 5.321, 6.899], [5.626, 0.508, 14.901], [9.44, 5.14, 6.449], [1.423, 5.681, 8.452], [2.34, 0.419, 6.515], [9.441, 5.514, 10.823], [8.935, 7.883, 5.78], [7.305, 10.165, 7.366], [1.523, 9.876, 10.369], [5.733, 4.203, 11.875], [4.047, 4.688, 8.594], [1.264, 8.144, 6.28], [5.156, 1.198, 7.899], [0.493, 4.634, 6.179], [6.154, 7.911, 9.803], [4.88, 0.386, 13.438], [7.734, 2.775, 12.426], [9.471, 5.82, 7.926], [0.996, 1.225, 6.109], [10.416, 8.448, 5.376], [8.013, 6.321, 10.651], [2.024, 6.709, 6.033], [6.22, 2.295, 5.771], [6.49, 9.203, 6.318], [7.465, 2.416, 8.087], [5.609, 8.139, 7.174], [10.437, 6.662, 10.227], [2.268, 9.375, 5.992], [9.903, 1.221, 10.292], [5.518, 10.246, 5.584], [4.402, 5.01, 23.711], [8.327, 8.754, 19.385], [6.886, 10.259, 21.943], [8.361, 3.26, 23.33], [4.163, 6.759, 19.486], [5.354, 9.775, 17.688], [5.163, 6.954, 17.839], [1.636, 3.256, 21.944], [4.404, 8.508, 23.707], [6.883, 3.261, 21.948], [9.608, 3.268, 21.743], [4.404, 1.509, 23.708], [0.849, 3.24, 18.046], [5.771, 5.01, 22.238], [4.361, 10.262, 21.75], [3.888, 3.203, 18.294], [0.889, 3.291, 14.404], [1.636, 6.756, 21.946], [1.962, 1.504, 23.758], [9.656, 1.512, 23.696], [8.296, 1.846, 15.946], [0.523, 5.007, 22.229], [7.676, 6.291, 18.998], [7.216, 8.511, 23.759], [1.961, 5.004, 23.759], [7.708, 3.682, 19.458], [3.334, 0.193, 13.896], [0.299, 1.528, 20.166], [6.797, 8.136, 17.987], [0.526, 8.506, 22.227], [4.358, 6.762, 21.752], [5.28, 5.088, 20.128], [5.664, 8.394, 20.014], [7.441, 6.738, 16.523], [9.725, 3.105, 19.402], [5.601, 1.416, 20.04], [4.102, 9.981, 16.041], [0.526, 1.506, 22.226], [7.217, 1.509, 23.758], [9.264, 8.154, 14.088], [4.334, 6.836, 12.369], [9.702, 10.309, 19.618], [5.55, 3.325, 19.305], [1.962, 8.508, 23.758], [4.77, 8.364, 14.918], [6.885, 6.759, 21.948], [1.639, 10.257, 21.941], [1.675, 1.386, 14.199], [7.15, 4.011, 14.692], [10.454, 5.106, 19.89], [9.654, 5.012, 23.704], [9.341, 0.389, 16.556], [9.656, 8.508, 23.699], [8.362, 6.758, 23.331], [4.356, 3.265, 21.753], [9.609, 6.761, 21.742], [7.214, 5.009, 23.761], [3.107, 3.256, 23.337], [8.362, 10.258, 23.328], [5.773, 1.509, 22.236], [9.612, 10.26, 21.742], [3.108, 10.256, 23.334], [0.352, 8.507, 20.123], [2.433, 2.015, 17.888], [2.911, 0.485, 18.949], [4.56, 10.139, 19.613], [3.108, 6.756, 23.337], [5.774, 8.51, 22.236], [1.644, 8.422, 18.295], [0.316, 10.034, 17.981], [8.917, 1.285, 18.5], [9.442, 7.004, 19.699], [1.917, 5.633, 13.181], [7.314, 1.791, 14.345], [4.415, 4.885, 14.64], [0.353, 0.49, 15.269], [6.334, 4.322, 17.539], [2.601, 8.895, 16.677], [3.15, 8.546, 19.639], [8.156, 0.062, 13.684], [0.462, 5.0, 13.925], [5.274, 9.644, 12.497], [8.276, 9.185, 16.721], [10.36, 7.2, 17.852], [9.147, 7.48, 15.914], [0.699, 5.297, 17.697], [7.418, 4.809, 12.988], [3.869, 4.819, 12.826], [2.323, 6.369, 18.493], [2.919, 1.301, 16.13], [5.473, 7.862, 13.281], [2.98, 2.993, 12.258], [5.998, 5.339, 15.66], [0.17, 5.847, 15.575]]}, "structure_after_r2SCAN": {"cell_angstrom": [10.5, 10.5, 29.0], "elements": "O Si O O Si Si O O O O O Si O Si O Si O O Si O O O O Si Si O Si O Si O Si O O O Si Si O O Si O O O Si O Si O Si Si Si O O O Si Si O O O Si O O O O O O O Si O O O O O O O O O Hf Hf O O O O O O O O Hf O O O O O O O Hf O O O O O O Hf Hf O O O O Hf O Hf Hf O O O Hf Hf O O O O Hf O O O Hf O Hf O O O Hf Hf Hf O Hf O Hf O Hf Hf Hf Hf O O Hf O Sc O O O O O O Nb O O O Sc Sc Sc Sc O O Nb O Sc O", "tags": "1000001100100110001011011011110010101011100100010011000011100010000010102122111222221221122212122111122111111221111212211121222222222211112211111111111111111111111111", "positions_angstrom": [[8.478, 9.079, 9.628], [5.124, 1.172, 6.261], [5.323, 3.706, 8.599], [8.865, 1.651, 5.964], [7.66, 2.62, 6.483], [10.136, 1.412, 6.934], [5.371, 1.777, 12.695], [3.424, 1.088, 10.276], [8.237, 4.099, 6.23], [4.528, 6.225, 8.605], [9.232, 4.437, 17.296], [8.641, 9.618, 8.091], [7.549, 8.554, 5.239], [2.81, 2.622, 10.659], [9.468, 5.228, 12.395], [0.167, 6.698, 8.625], [8.772, 8.165, 7.389], [3.753, 8.69, 9.066], [2.89, 10.158, 9.512], [9.89, 0.076, 7.812], [1.044, 1.018, 12.245], [1.34, 2.772, 10.036], [0.75, 8.021, 7.829], [7.698, 4.862, 17.692], [0.328, 0.153, 11.128], [2.434, 0.303, 8.125], [7.616, 7.967, 10.462], [6.711, 6.52, 13.8], [8.881, 9.118, 13.019], [3.403, 4.065, 9.985], [5.025, 7.752, 8.65], [9.002, 6.321, 5.42], [6.257, 1.846, 10.303], [10.246, 2.674, 7.963], [6.293, 2.642, 11.695], [6.013, 2.256, 8.796], [9.894, 9.552, 11.836], [3.163, 4.462, 7.202], [10.312, 2.662, 9.611], [9.512, 4.02, 10.117], [7.616, 8.43, 12.048], [3.552, 1.296, 5.881], [1.809, 5.321, 6.899], [5.666, 0.433, 14.725], [9.44, 5.14, 6.449], [1.423, 5.681, 8.452], [2.34, 0.419, 6.515], [9.386, 5.509, 10.764], [8.935, 7.883, 5.78], [7.305, 10.165, 7.366], [1.491, 9.816, 10.29], [5.773, 4.179, 11.754], [4.047, 4.688, 8.594], [1.264, 8.144, 6.28], [5.156, 1.198, 7.899], [0.493, 4.634, 6.179], [6.155, 7.958, 9.795], [4.924, 0.334, 13.263], [7.744, 2.711, 12.395], [9.471, 5.82, 7.926], [0.996, 1.225, 6.109], [10.416, 8.448, 5.376], [7.98, 6.336, 10.56], [2.024, 6.709, 6.033], [6.22, 2.295, 5.771], [6.49, 9.203, 6.318], [7.465, 2.416, 8.087], [5.609, 8.139, 7.174], [10.411, 6.661, 10.219], [2.268, 9.375, 5.992], [9.881, 1.211, 10.24], [5.518, 10.246, 5.584], [4.391, 4.87, 23.29], [8.325, 8.613, 19.065], [6.876, 10.118, 21.522], [8.351, 3.119, 22.909], [4.165, 6.6, 19.076], [5.388, 9.605, 17.346], [5.181, 6.762, 17.372], [1.626, 3.116, 21.523], [4.394, 8.368, 23.286], [6.873, 3.12, 21.527], [9.598, 3.127, 21.322], [4.394, 1.368, 23.287], [0.841, 3.118, 17.652], [5.761, 4.87, 21.817], [4.351, 10.121, 21.33], [3.856, 3.017, 18.05], [0.967, 3.354, 14.092], [1.626, 6.615, 21.526], [1.951, 1.364, 23.337], [9.646, 1.371, 23.275], [8.428, 1.856, 15.708], [0.512, 4.866, 21.808], [7.651, 6.164, 18.773], [7.205, 8.37, 23.338], [1.95, 4.863, 23.338], [7.702, 3.622, 18.974], [3.376, 0.131, 13.653], [0.336, 1.387, 19.707], [6.831, 7.988, 17.721], [0.516, 8.365, 21.806], [4.347, 6.621, 21.331], [5.27, 4.96, 19.726], [5.668, 8.238, 19.587], [7.583, 6.218, 16.443], [9.645, 2.962, 18.926], [5.589, 1.252, 19.635], [4.043, 9.923, 15.816], [0.516, 1.365, 21.806], [7.206, 1.368, 23.337], [9.46, 7.933, 13.922], [4.47, 6.808, 12.079], [9.682, 10.193, 19.163], [5.609, 3.19, 18.95], [1.951, 8.367, 23.337], [4.742, 8.332, 14.653], [6.875, 6.618, 21.527], [1.628, 10.116, 21.52], [1.816, 1.478, 13.969], [6.857, 3.926, 14.56], [10.51, 4.978, 19.506], [9.644, 4.871, 23.283], [9.288, 0.168, 15.943], [9.646, 8.367, 23.278], [8.352, 6.617, 22.91], [4.346, 3.124, 21.332], [9.599, 6.62, 21.321], [7.204, 4.868, 23.34], [3.096, 3.115, 22.916], [8.352, 10.117, 22.907], [5.763, 1.368, 21.815], [9.602, 10.119, 21.321], [3.098, 10.115, 22.913], [0.368, 8.384, 19.712], [2.391, 1.887, 17.594], [2.902, 0.142, 18.322], [4.55, 9.982, 19.217], [3.098, 6.615, 22.916], [5.764, 8.369, 21.815], [1.644, 8.328, 17.92], [0.194, 9.806, 17.476], [8.863, 1.131, 18.101], [9.453, 6.845, 19.327], [1.926, 5.703, 12.771], [7.204, 1.894, 14.314], [4.211, 4.967, 14.432], [0.47, 0.586, 15.02], [6.252, 4.186, 17.19], [2.561, 8.757, 16.262], [3.17, 8.372, 19.272], [8.398, -0.164, 13.971], [0.546, 5.054, 13.642], [5.405, 9.647, 12.298], [8.194, 8.847, 16.392], [10.397, 7.056, 17.511], [9.197, 7.192, 15.74], [0.775, 5.143, 17.4], [7.351, 4.793, 12.965], [3.835, 4.852, 12.589], [2.378, 6.241, 18.093], [3.011, 1.344, 15.817], [5.526, 7.843, 13.075], [2.979, 2.935, 12.229], [5.71, 5.391, 15.573], [0.324, 5.794, 15.328]]}, "run_times": ["melt and quench of 2 cells with the learned potential PET-MAD, 64 runs (166 atoms): 2,977 to 4,756 s each on 4 vCPUs (AMD EPYC, Intel Xeon).", "r²SCAN relaxation, 128 runs (166 atoms): 106 to 1,069 s each on 16 vCPUs (AMD EPYC, Intel Xeon).", "HSE06 single point, 4 runs (166 atoms): 467 to 502 s each on 16 vCPUs (AMD EPYC)."]}